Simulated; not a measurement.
{"formula": "LaCO", "space_group": "C2/m", "property": "Seebeck coefficient against doping and temperature", "of": {"carriers": "electrons"}, "method": {"name": "Boltzmann equation at a constant relaxation time, on HSE06's bands with spin–orbit coupling, as our own script fitted them to its levels and r²SCAN's", "program": "The DFT code and BoltzTraP2 26.3.1"}, "notes": ["BoltzTraP2 interpolated the bands from 360 k-points that symmetry leaves distinct, and misses further points near the edges by about 1 meV.", "Each mass is that of one parabolic band with as many electrons and the same conductivity or Seebeck coefficient.", "While one sign of carrier conducts, the coefficient depends on how the relaxation time changes with energy, and not on its length. The second set of values has scattering in proportion to the density of states, which in doped crystals missed measurements by more, nearly always falling short, and sometimes had the wrong sign.", "Doping only moves the Fermi level in the static crystal's bands, which is crude at 10²¹ per cm³. Phonon drag and polarons are left out, and whether the crystal can be so doped or so heated isn't calculated.", "The remaining notes are on the crystal's structure and ground state.", "The gap in r²SCAN is typically 20 to 30% too narrow, by our tests."], "caution": "Some of these results are doubtful; see the notes after them.", "structure": {"cell": {"a": 7.087, "b": 4.003, "c": 7.351, "beta": 95.47}, "sites": [["La", "4i", 0.184, 0, 0.2077], ["C", "4i", 0.4594, 0, 0.5718], ["O", "4i", 0.1524, 0, 0.8794]], "relaxed_in": "r²SCAN", "starting_structure": "a calculated one from the Materials Project"}, "values": {"net_doping_per_cm3": [1e+18, 1e+19, 1e+20, 1e+21], "seebeck_coefficient_microvolt_per_K": {"300 K": [-632, -434, -240, -70], "600 K": [-710, -511, -314, -131], "900 K": [-755, -557, -360, -170]}, "seebeck_coefficient_with_scattering_by_density_of_states_microvolt_per_K": {"300 K": [-587, -390, -206, -52], "600 K": [-674, -476, -280, -94], "900 K": [-718, -519, -322, -133]}, "seebeck_coefficient_by_axis_microvolt_per_K": {"best conducting": {"300 K": [-632, -434, -240, -66], "600 K": [-702, -504, -307, -118], "900 K": [-742, -544, -346, -154]}, "second": {"300 K": [-644, -446, -253, -86], "600 K": [-736, -538, -341, -160], "900 K": [-788, -590, -392, -201]}, "third": {"300 K": [-588, -390, -199, -161], "600 K": [-797, -600, -411, -262], "900 K": [-868, -670, -473, -271]}}, "conductivity_over_relaxation_time_1e18_per_ohm_m_s": {"300 K": [0.019, 0.19, 1.9, 17], "600 K": [0.017, 0.17, 1.7, 16], "900 K": [0.016, 0.16, 1.6, 15]}, "conductivity_over_relaxation_time_by_axis_1e18_per_ohm_m_s": {"best conducting": {"300 K": [0.049, 0.49, 4.9, 44], "600 K": [0.044, 0.44, 4.4, 39], "900 K": [0.039, 0.39, 3.9, 35]}, "second": {"300 K": [0.0058, 0.058, 0.58, 6.3], "600 K": [0.0062, 0.062, 0.63, 6.7], "900 K": [0.0066, 0.066, 0.67, 7.0]}, "third": {"300 K": [0.0017, 0.016, 0.15, 0.98], "600 K": [0.0017, 0.017, 0.17, 2.3], "900 K": [0.0026, 0.026, 0.26, 3.4]}}, "fermi_level_above_the_conduction_band_bottom_eV": {"300 K": [-0.13, -0.07, 0.0, 0.12], "600 K": [-0.31, -0.19, -0.06, 0.1], "900 K": [-0.5, -0.33, -0.14, 0.07]}, "conductivity_mass_in_electron_masses": {"300 K": [1.5, 1.5, 1.5, 1.7], "600 K": [1.6, 1.6, 1.6, 1.7], "900 K": [1.7, 1.7, 1.8, 1.9]}, "seebeck_mass_in_electron_masses": {"300 K": [2.9, 2.9, 2.9, 2.4], "600 K": [2.7, 2.7, 2.6, 2.5], "900 K": [2.5, 2.5, 2.5, 2.4]}, "highest_power_factor_over_relaxation_time_1e10_W_per_m_K2_s": {"300 K": 13, "600 K": 28, "900 K": 44}, "doping_at_that_power_factor_per_cm3": {"300 K": 3e+20, "600 K": 7e+20, "900 K": 1e+21}, "seebeck_coefficient_at_that_power_factor_microvolt_per_K": {"300 K": -160, "600 K": -155, "900 K": -170}, "gap_of_these_bands_eV": 4.42}, "ground_state": {"method": "r²SCAN", "program": "dft", "energy_above_hull_meV_per_atom": 34, "magnetic_order": "none"}, "notes_on_the_results": {"notes": ["The bands are r²SCAN's, corrected by a fit to HSE06's own levels at 66 k-points. Near the edges the fit misses a point that is left out of it by about 5 meV, on average.", "The bands have a gap of 4.42 eV, against a gap of 3.40 eV in r²SCAN with spin–orbit coupling. HSE06 places f bands only roughly, so these results would be unreliable if the narrow f bands of La lay near a band edge, which this calculation doesn't tell.", "Within 0.3 eV of their bottom, the conduction bands have minima at the zone-boundary point k = (0, 0, 0.5) (one valley) and at the zone-boundary point k = (0.5, 0.5, 0) (2 valleys, 0.18 eV higher). Here k is in the reciprocal axes of the conventional cell. Valleys with a barrier of under 15 meV between them count as one.", "The values without an axis are for grains of all orientations side by side. In so low a symmetry the axes are the conductivity's principal ones, which are found anew at each doping and temperature. It can conduct under 5% as well along the third as it does at best, so the coefficient there is of little use.", "The highest power factor is sought among the dopings of 10¹⁷ to 10²¹ per cm³ that give the coefficient the carriers' own sign, and leave the Fermi level within 0.5 eV of the gap. At 900 K it is still rising at one of those limits."], "on_the_method": {"known_error": "In our only tests with gaps over 1 eV in r²SCAN, on three oxides and TiCoSb, whose gaps reach 2.2 eV, it fell short of all 14 measured coefficients, typically by a third."}}, "run_times": {"this_property": ["r²SCAN+SOC single point with band energies, 3 runs (6 atoms, 96 k-points): from 11 s (bands at 45 k-points) to 18 s (bands at 238 k-points) on 16 vCPUs (AMD EPYC), summing to 41 s.", "r²SCAN+SOC single point with band energies, 2 runs (6 atoms, 96 k-points): 14 s (bands at 18 k-points) and 18 s (bands at 12 k-points) on 4 vCPUs (AMD EPYC).", "Gaussian-process model of a hybrid's correction to the bands, 3 runs: 1 to 2 s each on 4 vCPUs, summing to 5 s.", "HSE06+SOC single point with band energies, 2 runs (6 atoms, 50 k-points, light settings): 39 s (bands at 20 k-points) and 41 s (bands at 28 k-points) on 16 vCPUs (AMD EPYC).", "BoltzTraP2, band interpolation and Boltzmann transport (6 atoms, 7 bands, 360 irreducible k-points): 10 s on 4 vCPUs (Intel Xeon).", "BoltzTraP2, band interpolation and search for valleys (6 atoms, 7 bands, 360 irreducible k-points): 5 s on 4 vCPUs (AMD EPYC).", "Together these used 36 vCPU-minutes."]}}